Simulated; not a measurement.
{"formula": "SmZnGa", "space_group": "P6_3/mmc", "property": "orbital make-up of the electronic states", "method": {"name": "r²SCAN, with Löwdin's projections of the states", "program": "our DFT code", "known_error": "In our tests on 61 crystals, our DFT code and VASP agreed within 0.05 eV on a centre and 1 point on a share nine times in ten, but another choice of orbitals often changes a share by 10 to 60% of itself, and typically moves a centre by 0.1 eV, or by 0.3 for an early metal's d and 0.7 for a metal's p."}, "notes": ["Our DFT code projects the states on free atoms' orbitals, made orthogonal by Löwdin's method, and our own script averages over energy, so counts and shares are approximate.", "A shell's centre is the mean energy of the middle 80% of its filled states, over all its element's atoms, and its marks are the means around their 10% and 90% points. Its count includes its share of the bonds, so a formally empty shell has one too.", "In our tests against measurement (in arXiv:1505.05245 and arXiv:2007.11150), r²SCAN put the d states of Zn and Cd 1.6 to 3.2 eV too high.", "Energies are from the Fermi level, and states are counted down to −17 eV. A shell may have gaps between its marks, so its centre is a mean and needn't be a level. Weight in a distant band can pull a mark far out, and the centre too.", "Densities of states are of both spins, and are converged to about 5%, except beside narrow peaks and in dips. Those at the Fermi level are averaged over about 0.1 eV, so beside a steep edge they take in its tail.", "The rest of the states lies in shells that aren't named, such as most elements' outer s, or in no orbital, as between the atoms. Most metals' empty p shells aren't projected on, so their neighbours' counts and shares take in part of that weight.", "The d shell of Sm is wide enough to take in part of the neighbours' states, so its weight in the filled states and at the Fermi level can be too high.", "The remaining notes are on the crystal's structure and ground state.", "A real form can lie above another if it is made at high pressure or temperature. DFT can also misrank two forms, as r²SCAN puts rutile above anatase, and hcp Co above bcc.", "Sm is calculated as trivalent, with its 4f electrons held in the core, so their moment and levels are left out. Its PAW file is pslibrary's, regenerated with an added f projector that was set by agreement with VASP."], "caution": "The crystal's structure or ground state is in some doubt; see the notes after the results.", "structure": {"cell": {"a": 4.395, "c": 7.563}, "sites": [["Sm", "2a", 0, 0, 0], ["Zn", "2c", "1/3", "2/3", 0.25], ["Ga", "2d", "1/3", "2/3", 0.75]], "relaxed_in": "r²SCAN", "starting_structure": "a calculated one from the Materials Project"}, "values": {"filled_shells": {"Sm 5d": {"electrons_per_atom": 2.3, "centre_eV": -2.05, "lower_mark_eV": -6.3, "upper_mark_eV": -0.3}, "Zn 3d": {"electrons_per_atom": 9.9, "centre_eV": -7.4, "lower_mark_eV": -7.7, "upper_mark_eV": -7.1}, "Ga 4s": {"electrons_per_atom": 1.3, "centre_eV": -6.44, "lower_mark_eV": -8.1, "upper_mark_eV": -3.1}, "Ga 4p": {"electrons_per_atom": 2.9, "centre_eV": -1.91, "lower_mark_eV": -5.2, "upper_mark_eV": -0.5}}, "states_at_the_fermi_level_per_eV_per_atom": 0.39, "mean_states_per_eV_per_atom_in_ranges_from_the_fermi_level": {"−1.5 to 0 eV": 0.62, "−0.3 to 0 eV": 0.42, "0 to 0.3 eV": 0.48, "0 to 1.5 eV": 0.43}, "shares_at_the_fermi_level_percent": {"Sm 5d": 71, "Ga 4p": 20, "Zn 3d": 1, "the rest": 8}, "states_at_the_fermi_level_per_eV_per_atom_of_its_element": {"Sm 5d": 0.84, "Zn 3d": 0.015, "Ga 4s": 0.004, "Ga 4p": 0.23}}, "ground_state": {"method": "r²SCAN", "program": "our DFT code", "energy_above_hull_meV_per_atom": 23, "magnetic_order_without_4f_moments": "none"}, "notes_on_the_results": {"notes": ["Within 1.5 eV of the Fermi level the density of states, per eV and atom and averaged over about 0.1 eV, is highest (0.81) at −0.80 eV. It stays above half of that from −1.98 to −0.18 eV, which reaches beyond those 1.5 eV. Within 1.5 eV of the Fermi level it is lowest (0.19) at the upper end of that range.", "The remaining notes are on the crystal's structure and ground state.", "The crystal lies 23 meV per atom above another structure of this formula, one built by analogy with a form of ErZnGa, in space group P6_3mc."]}, "run_times": {"this_property": ["Our DFT code, r²SCAN single point with density of states (6 atoms, 405 k-points, 2,601-point k-mesh for the density of states): 33 s on 4 vCPUs (AMD EPYC)."]}}